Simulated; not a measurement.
{"step": "SiCl2N(CH3)2* → SiClN(CH3)2* + Cl*", "face": "Mo₃Si(110)", "about": "Part of a network of reactions for the thermal atomic layer deposition of Mo3Si on itself. The slab was cut from the crystal at rev-vdW-DF2's lattice (a = 4.891 Å), and is 6.7 Å thick, with its lowest 44% of atoms held and Si outermost. In rev-vdW-DF2 it had the lowest surface energy of 15 endings of 5 low-index faces that aren't polar, each in its smallest cell, at chemical potentials midway between those of the film's equilibria with its two neighbouring solids. In rev-vdW-DF2's tests of this slab with Cl, CO and an adatom, a finer k-mesh than the energies' moved an energy of adsorption by up to 0.008 eV (0.5%), a wider cell (where the site was the same) by 0.005 eV (0.3%), and more held layers by 0.05 eV (3.1%), where the percentages are of those energies' mean size.", "method": "Plane-wave PAW DFT in our DFT code. rev-vdW-DF2 made the structures and vibrations, from starts that learned potentials proposed, and r²SCAN+rVV10, optB88-vdW and RPBE are single points on those structures. optB88-vdW is close kin to rev-vdW-DF2, so their agreement shows little, and RPBE has no dispersion, so it binds large fragments too weakly. A star marks what is adsorbed. Each fragment is alone in its cell on a clean face, where a film that grows is crowded and rough. Energies are electronic, with no zero-point energy unless they say so. The slab is Mo48Si24, with its lowest 32 atoms held, in a cell of 1.35 nm² by 25 Å, with a dipole correction. Its k-mesh is 2×2 shifted for structures and 3×3 shifted for energies, which are extrapolated from a Gaussian smearing of 0.2 eV. Each energy had a search for lower electronic states. rev-vdW-DF2's also tested for a magnet, and the other methods have spin only where it found one. Wavenumbers are with the slab held still, so by the reduced mass the stretch of a bond to one of its atoms is too low, by up to about half where that atom is much the lighter. Reactants and products are each at their lowest found, and apart, from runs that aren't among those timed here. Atoms count as bonded within 1.22 times the sum of their covalent radii plus 0.1 Å, and hollows of different stacking aren't told apart.", "search": "The learned potential PET-MAD began 18 scans and 40 guesses with the bonds half made, and refined the lowest, which it also tried at 24 other places. Another learned potential climbed from 32 copies of the lowest tops. DFT tried 4 of the lowest paths, and a lower one may exist. Moves between sites and conformers are taken to be faster than the step. One calculator jumped between all these structures, which is the likely cause of any warning on its trajectory's energy.", "known_errors": ["Against 15 barriers of small molecules on Ru, Rh, Ir and NiAl, derived from measurements (three are those of functionals that match molecular beams, one of them RPBE), the mean absolute error was 0.41 eV (46% of the mean size) in rev-vdW-DF2, 0.50 (55%) in r²SCAN+rVV10, 0.35 (39%) in optB88-vdW and 0.16 (18%) in RPBE. On average rev-vdW-DF2 put the 7 from the gas 0.56 eV (77%) too low, the 5 splittings on the surface 0.29 eV (31%) too low and the 3 recombinations 0.28 eV (22%) too high. In rev-vdW-DF2, 29 differences between them of over 0.2 eV (0.87 on average) were 58% off, and 86% had the right sign. So rev-vdW-DF2 missed our pass mark (0.2 eV and 25%, with differences under 50% off and 85% right in sign). RPBE met it. Trends between faces are barely tested. No measured case had a halogen, a precursor or a large ligand, or was on Mo or a silicide.", "A random 162 steps were searched again on PET-MAD alone, about three times as hard and from another seed. In rev-vdW-DF2 its top was over 0.1 eV lower (about 14% of a typical barrier) in 24, and that much higher in 11. Only 10 of the lower ones were converged saddles that lead to the products, and those were at most 0.5 eV lower.", "As a test of the program alone, VASP made r²SCAN+rVV10 single points on the same structures for 1099 steps of smaller fragments without spin. Its barriers differed from our DFT code's by a mean 0.004 eV (0.6% of their mean size), and by at most 0.03."], "outcome": "The top is a saddle that was converged on DFT's forces, with a negative curvature along its mode. DFT relaxations from its two sides gave the structures before and after it. Those could stop at 0.05 eV/Å, so either may be a shelf and no true minimum.", "top_above_the_reactants_eV": {"rev-vdW-DF2": 0.4, "r²SCAN+rVV10": 0.49, "optB88-vdW": 0.38, "RPBE": 0.41, "range": "0.11 eV, 26% of their mean size (0.11 eV without RPBE)"}, "reaction_energy_eV": {"rev-vdW-DF2": 0.06, "r²SCAN+rVV10": 0.08, "optB88-vdW": 0.06, "RPBE": 0.02, "range": "0.06 eV, of values near zero (0.02 eV without RPBE)", "signs": "too near zero to tell"}, "rates": {"about": "By transition-state theory, at kT/h over the highest in free energy of the top and the two sides, with no tunnelling, diffusion or count of equivalent paths. Where two fragments meet, a constant is per site, and is to be multiplied by both coverages. The adsorbate's atoms vibrate harmonically on a rigid slab, with imaginary modes and those under 50 cm⁻¹ raised to that, which understates the entropy of what is loosely bound.", "°C": [200, 300, 400], "forward": {"rev-vdW-DF2_zero_point_change_to_the_top_eV": -0.02, "rev-vdW-DF2_prefactor_over_the_top_at_300_°C_per_s": "1.0e+13", "log10_rate_constant_per_s": {"rev-vdW-DF2": [9.0, 9.7, 10.2], "r²SCAN+rVV10": [8.0, 8.9, 9.5], "optB88-vdW": [9.2, 9.9, 10.4], "RPBE": [8.8, 9.6, 10.1], "range": [1.2, 1.0, 0.9], "range_without_RPBE": [1.2, 1.0, 0.9]}}, "backward": {"rev-vdW-DF2_zero_point_change_to_the_top_eV": -0.01, "rev-vdW-DF2_prefactor_over_the_top_at_300_°C_per_s": "5.2e+12", "log10_rate_constant_per_s": {"rev-vdW-DF2": [9.1, 9.8, 10.2], "r²SCAN+rVV10": [8.4, 9.2, 9.7], "optB88-vdW": [9.4, 10.0, 10.4], "RPBE": [8.6, 9.3, 9.8], "range": [1.0, 0.8, 0.7], "range_without_RPBE": [1.0, 0.8, 0.7]}}}, "in_rev-vdW-DF2": {"apart": {"SiCl2N(CH3)2*": "N to 1 Si; Si to 1 Mo and 1 Si; Cl to 1 Mo", "SiClN(CH3)2*": "N to 1 Mo; Si to 2 Mo and 1 Si", "Cl*": "Cl to 1 Mo and 1 Si"}, "along_the_path": {"before": {"eV_against_the_top_on_the_structures_mesh": -0.24, "parting_Si10–Cl12_Å": 2.13, "bonded": "N to 1 Mo; Si to 2 Mo and 1 Si"}, "top": {"eV_against_the_top_on_the_structures_mesh": 0.0, "parting_Si10–Cl12_Å": 2.67, "bonded": "N to 1 Mo; Si to 2 Mo and 2 Si; Cl to 1 Mo and 1 Si"}, "after": {"eV_against_the_top_on_the_structures_mesh": -0.15, "parting_Si10–Cl12_Å": 3.48, "bonded": "N to 1 Mo; Si to 2 Mo and 1 Si; Cl to 1 Mo and 1 Si"}}, "at_the_top": {"bonds_to_the_slab_Å": {"N5–Mo(s)": [2.37], "Si10–Mo(s)": [2.42, 3.03], "Si10–Si(s)": [2.76, 2.9], "Cl12–Si(s)": [2.65], "Cl12–Mo(s)": [2.76]}, "own_bonds_Å": {"C1–N5": 1.49, "N5–C6": 1.49, "N5–Si10": 1.85, "Si10–Cl11": 2.1, "Si10–Cl12": 2.67}, "bader_charge_e": -0.52, "bader_charges_e": {"C1": 0.28, "N5": -1.35, "C6": 0.28, "Si10": 1.46, "Cl11": -0.73, "Cl12": -0.59}, "work_function_eV": {"clean": 4.7, "with_it": 4.61}, "d_band_centre_of_the_bonded_atoms_when_clean_eV": -0.28, "largest_move_of_a_slab_atom_Å": 0.22, "wavenumbers_cm-1": "95i 44 53 77 104 132 152 183 188 214 224 257 295 334 392 459 517 573 884 986 1069 1085 1131 1194 1380 1410 1416 1421 1437 1442 2920 2925 2987 3000 3012 3043", "structure_Å": "C1 0.00 0.00 2.78; H2 0.77 0.68 2.39; H3 -0.21 0.25 3.83; H4 0.39 -1.03 2.71; N5 -1.25 0.10 1.97; C6 -2.21 -0.86 2.59; H7 -2.35 -0.61 3.65; H8 -3.18 -0.83 2.08; H9 -1.80 -1.88 2.50; Si10 -1.81 1.84 1.71; Cl11 -1.49 2.76 3.57; Cl12 -4.45 1.73 2.06; Mo(s) -1.08 -0.23 -0.38; Mo(s) -1.87 2.79 -0.52; Si(s) -3.46 0.63 -0.13; Si(s) 0.51 1.96 -0.01; Mo(s) -5.03 2.58 -0.51"}}, "run_times": ["a search for a fragment's poses with the learned potential PET-MAD (84 atoms): 234 s on 16 vCPUs (AMD EPYC).", "a search for a step's saddles with the learned potential PET-MAD (84 atoms): 928 s on 16 vCPUs (Intel Xeon).", "rev-vdW-DF2 search for a saddle and its ends in our DFT code, with the learned potential PET-MAD choosing the steps, 2 runs (84 atoms): 516 to 761 s each on 16 vCPUs (AMD EPYC).", "rev-vdW-DF2 relaxation of a slab in our DFT code (72 atoms): 31 s on 16 vCPUs (AMD EPYC).", "rev-vdW-DF2 single point on a slab in our DFT code, with a search for lower electronic states, 3 runs (72 to 84 atoms): 15 to 812 s each on 16 vCPUs (AMD EPYC, Intel Xeon).", "r²SCAN+rVV10 single point on a slab in our DFT code, with a search for lower electronic states, 2 runs (72 to 84 atoms): 108 to 420 s each on 16 vCPUs (AMD EPYC, Intel Xeon).", "optB88-vdW single point on a slab in our DFT code, with a search for lower electronic states, 2 runs (72 to 84 atoms): 43 to 202 s each on 16 vCPUs (AMD EPYC, Intel Xeon).", "RPBE single point on a slab in our DFT code, with a search for lower electronic states, 2 runs (72 to 84 atoms): 35 to 112 s each on 16 vCPUs (AMD EPYC, Intel Xeon).", "searches for saddles and their ends with a learned potential, and not DFT (84 atoms): 38 s on one shared H100.", "rev-vdW-DF2 force constants of an adsorbate by finite differences in our DFT code, 2 runs (84 atoms): 489 to 555 s each on 16 vCPUs (AMD EPYC)."]}